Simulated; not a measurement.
{"formula": "Pt3Se4", "space_group": "R-3m", "property": "orbital make-up of the electronic states", "method": {"name": "r²SCAN+rVV10, with Löwdin's projections of the states", "program": "our DFT code", "known_error": "In our tests on 61 crystals, our DFT code and VASP agreed within 0.05 eV on a centre and 1 point on a share nine times in ten, but another choice of orbitals often changes a share by 10 to 60% of itself, and typically moves a centre by 0.1 eV, or by 0.3 for an early metal's d and 0.7 for a metal's p."}, "notes": ["Our DFT code projects the states on free atoms' orbitals, made orthogonal by Löwdin's method, and our own script averages over energy, so counts and shares are approximate.", "A shell's centre is the mean energy of the middle 80% of its filled states, over all its element's atoms, and its marks are the means around their 10% and 90% points. Its count includes its share of the bonds, so a formally empty shell has one too.", "Energies are from the Fermi level, and states are counted down to −12 eV, or −17 for Se 4p. A shell may have gaps between its marks, so its centre is a mean and needn't be a level. Weight in a distant band can pull a mark far out, and the centre too.", "Densities of states are of both spins, and are converged to about 5%, except beside narrow peaks and in dips. Those at the Fermi level are averaged over about 0.1 eV, so beside a steep edge they take in its tail.", "The rest of the states lies in shells that aren't named, such as most elements' outer s, or in no orbital, as between the atoms. Most metals' empty p shells aren't projected on, so their neighbours' counts and shares take in part of that weight.", "These states are calculated without spin–orbit coupling, which would split Pt 5d and Se 4p."], "structure": {"cell": {"a": 3.741, "c": 34.63}, "sites": [["Pt", "3a", 0, 0, 0], ["Pt", "6c", 0, 0, 0.1436], ["Se", "6c", 0, 0, 0.296], ["Se", "6c", 0, 0, 0.4443]], "relaxed_in": "r²SCAN+rVV10", "starting_structure": "a calculated one from the Alexandria database"}, "values": {"filled_shells": {"Pt 5d": {"electrons_per_atom": 8.6, "centre_eV": -3.7, "lower_mark_eV": -6.0, "upper_mark_eV": -1.6}, "Se 4p": {"electrons_per_atom": 4.2, "centre_eV": -3.91, "lower_mark_eV": -6.6, "upper_mark_eV": -0.9}}, "states_at_the_fermi_level_per_eV_per_atom": 0.31, "mean_states_per_eV_per_atom_in_ranges_from_the_fermi_level": {"−1.5 to 0 eV": 0.5, "−0.3 to 0 eV": 0.34, "0 to 0.3 eV": 0.3, "0 to 1.5 eV": 0.37}, "shares_at_the_fermi_level_percent": {"Se 4p": 61, "Pt 5d": 30, "the rest": 9}, "states_at_the_fermi_level_per_eV_per_atom_of_its_element": {"Pt 5d": 0.22, "Se 4p": 0.33}}, "ground_state": {"method": "r²SCAN+rVV10", "program": "our DFT code", "energy_above_hull_meV_per_atom": 24, "magnetic_order": "none"}, "notes_on_the_results": {"notes": ["Within 1.5 eV of the Fermi level the density of states, per eV and atom and averaged over about 0.1 eV, is highest (0.89) at +1.45 eV. Within 1.5 eV of the Fermi level it is lowest (0.22) at +0.90 eV."]}, "run_times": {"this_property": ["Our DFT code, r²SCAN+rVV10 single point with density of states (7 atoms, 11×11×11 k-mesh, 20×20×20 k-mesh for the density of states): 31 s on 16 vCPUs (AMD EPYC)."]}}